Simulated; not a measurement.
{"formula": "HgS", "space_group": "P6_3/m", "property": "Seebeck coefficient against doping and temperature", "of": {"carriers": "electrons"}, "method": {"name": "Boltzmann equation at a constant relaxation time, on r²SCAN's bands with spin–orbit coupling and without rVV10", "program": "The DFT code and BoltzTraP2 26.3.1", "known_error": "In our tests on six undoped semimetals at 300 K, it had the wrong sign in four, and missed the measured coefficients by 9 to 177 μV/K. In later tests with the DFT code on ScAs and WSi₂, whose bands overlap by over 1 eV, it had the right signs, and missed their small coefficients by up to 7 μV/K. In our tests on 18 doped crystals with gaps under 1 eV in r²SCAN, it missed 76 measured coefficients by 24 μV/K in the median, and nine in ten by under 100. Our checks add no k-points between the lines that a note describes, so a value can occasionally be off by several times what they show, above all where many bands cross near an edge, as in a supercell."}, "notes": ["The undoped values hang on the gap, and the coefficient above all on the assumption that electrons and holes have the same relaxation time.", "Each mass is that of one parabolic band with as many electrons and the same conductivity or Seebeck coefficient. Those are of the electrons alone, and count the undoped crystal's own among them.", "The values without an axis are for grains of all orientations side by side.", "While one sign of carrier conducts, the coefficient depends on how the relaxation time changes with energy, and not on its length. The second set of values has scattering in proportion to the density of states, which in doped crystals missed measurements by more, nearly always falling short, and sometimes had the wrong sign.", "Doping only moves the Fermi level in the static crystal's bands, which is crude at 10²¹ per cm³. Phonon drag and polarons are left out, and whether the crystal can be so doped or so heated isn't calculated."], "caution": "Some of these results are doubtful; see the notes after them.", "values": {"net_doping_per_cm3": [1e+18, 1e+19, 1e+20, 1e+21], "seebeck_coefficient_microvolt_per_K": {"300 K": [-145, -58, null, null], "600 K": [-66, -104, -44, null], "900 K": [-55, -97, -65, null]}, "seebeck_coefficient_with_scattering_by_density_of_states_microvolt_per_K": {"300 K": [-108, -14, null, null], "600 K": [-99, -44, -3, null], "900 K": [-84, -62, -7, null]}, "seebeck_coefficient_by_axis_microvolt_per_K": {"a": {"300 K": [-179, -72, null, null], "600 K": [-161, -130, -50, null], "900 K": [-155, -151, -74, null]}, "c": {"300 K": [-133, -51, null, null], "600 K": [-28, -89, -38, null], "900 K": [-8, -65, -57, null]}}, "conductivity_over_relaxation_time_1e18_per_ohm_m_s": {"300 K": [0.45, 2.6, null, null], "600 K": [1.2, 2.5, 13, null], "900 K": [2.3, 3.0, 12, null]}, "conductivity_over_relaxation_time_by_axis_1e18_per_ohm_m_s": {"a": {"300 K": [0.18, 1.4, null, null], "600 K": [0.5, 1.4, 9.2, null], "900 K": [1.1, 1.7, 8.9, null]}, "c": {"300 K": [0.99, 5.0, null, null], "600 K": [2.5, 4.7, 20, null], "900 K": [4.8, 5.7, 19, null]}}, "undoped_seebeck_coefficient_microvolt_per_K": {"300 K": -53, "600 K": -44, "900 K": -48}, "undoped_seebeck_coefficient_with_scattering_by_density_of_states_microvolt_per_K": {"300 K": -179, "600 K": -107, "900 K": -86}, "undoped_seebeck_coefficient_by_axis_microvolt_per_K": {"a": {"300 K": -198, "600 K": -156, "900 K": -154}, "c": {"300 K": -15, "600 K": -2, "900 K": 1}}, "undoped_conductivity_over_relaxation_time_1e18_per_ohm_m_s": {"300 K": 0.21, "600 K": 1.1, "900 K": 2.3}, "undoped_conductivity_over_relaxation_time_by_axis_1e18_per_ohm_m_s": {"a": {"300 K": 0.065, "600 K": 0.44, "900 K": 1.1}, "c": {"300 K": 0.49, "600 K": 2.4, "900 K": 4.7}}, "undoped_carriers_of_each_sign_per_cm3": {"300 K": 3.4e+17, "600 K": 2.8e+18, "900 K": 8e+18}, "fermi_level_above_the_conduction_band_bottom_eV": {"300 K": [0.03, 0.16, null, null], "600 K": [0.05, 0.14, 0.49, null], "900 K": [0.09, 0.14, 0.48, null]}, "conductivity_mass_in_electron_masses": {"300 K": [0.069, 0.11, null, null], "600 K": [0.098, 0.12, 0.22, null], "900 K": [0.13, 0.14, 0.23, null]}, "seebeck_mass_in_electron_masses": {"300 K": [0.075, 0.092, null, null], "600 K": [0.089, 0.1, 0.16, null], "900 K": [0.11, 0.11, 0.16, null]}, "highest_power_factor_over_relaxation_time_1e10_W_per_m_K2_s": {"300 K": 1.1, "600 K": 2.9, "900 K": 5.5}, "doping_at_that_power_factor_per_cm3": {"300 K": 2e+18, "600 K": 2e+19, "900 K": 5e+19}, "seebeck_coefficient_at_that_power_factor_microvolt_per_K": {"300 K": -116, "600 K": -85, "900 K": -83}, "with_a_coefficient_of_at_least_100_microvolt_per_K": {"highest_power_factor_over_relaxation_time_1e10_W_per_m_K2_s": {"600 K": 2.8, "900 K": 5.0}, "doping_at_that_power_factor_per_cm3": {"600 K": 1e+19, "900 K": 3e+19}, "seebeck_coefficient_at_that_power_factor_microvolt_per_K": {"600 K": -100, "900 K": -101}}, "gap_of_these_bands_eV": 0.09}, "structure": {"cell": {"a": 10.221, "c": 4.07}, "sites": [["Hg", "6h", 0.0651, 0.3706, 0.25], ["S", "6h", 0.0975, 0.6749, 0.25]], "relaxed_in": "r²SCAN+rVV10", "starting_structure": "a calculated one from the Alexandria database"}, "ground_state": {"method": "r²SCAN+rVV10", "program": "dft", "energy_above_hull_meV_per_atom": 139, "magnetic_order": "none"}, "notes_on_the_results": {"notes": ["The undoped crystal's own electrons and holes change the coefficient by 10 μV/K or more up to 10¹⁸ per cm³ at 300 K, up to 10¹⁹ at 600 K and up to 10¹⁹ at 900 K, and the second set's often at heavier doping and lower temperature too. Those values hang on the gap, and on giving electrons and holes the same relaxation time. r²SCAN usually makes a gap too narrow. HSE06 gives these bands a gap of 0.67 eV.", "The bands have a gap of 0.09 eV, against a gap of 0.10 eV without spin–orbit coupling. A narrow gap or an overlap can change much with the method, and these results with it.", "Within 0.3 eV of their bottom, the conduction bands have minima at Γ (one valley).", "The sums count the calculated bands' states within 1.2 eV of the band edges, with BoltzTraP2's limit on the Fermi function's argument (fd._FD_XMAX) set to 60. For the second set, our script finds the mean squared velocity at each energy in bins of 0.005 meV, on up to eight randomly shifted k-meshes.", "BoltzTraP2 interpolated the bands from 439 k-points that symmetry leaves distinct, and misses further points near the edges by about 1 meV. The crystal's lattice planes lie up to 8.9 Å apart, so each k-point near a band edge was put on a line of 16 across the zone, at right angles to those planes. As a check, the sums were repeated with lines of half as many, and on a coarser mesh of the interpolated bands, each time with other random shifts. That changes the given tables of Seebeck coefficients and conductivities by 2% or less, with a coefficient's size taken as at least 86 μV/K and at most 500.", "A null Seebeck coefficient at one doping is where the Fermi level would lie over 0.5 eV beyond the gap, which wasn't calculated.", "The highest power factor is sought among the dopings of 10¹⁷ to 10²¹ per cm³ that give the coefficient the carriers' own sign, and leave the Fermi level within 0.5 eV of the gap. At 600 and 900 K its coefficient is under 100 μV/K in size, so the carriers' own conduction of heat would leave a poor thermoelectric.", "The remaining notes are on the crystal's structure and ground state.", "The crystal lies 139 meV per atom above another structure of this formula, a measured one (COD 9012082) in space group P3_221.", "In r²SCAN+rVV10, a gap as narrow as this crystal's is often half the real one, or less."]}, "run_times": {"this_property": ["r²SCAN single point, 2 runs (12 atoms): 8 s (54 k-points) and 18 s (300 k-points) on 4 vCPUs (AMD EPYC).", "r²SCAN single point with band energies (12 atoms, 160 k-points, bands at 109 k-points): 21 s on 16 vCPUs (AMD EPYC).", "r²SCAN single point with band energies (12 atoms, 160 k-points, bands at 4 k-points): 15 s on 4 vCPUs (AMD EPYC).", "r²SCAN+SOC single point with band energies, 4 runs (12 atoms, 160 k-points): from 35 s (bands at 48 k-points) to 44 s (bands at 51 k-points) on 16 vCPUs (Intel Xeon), summing to 2.7 min.", "r²SCAN+SOC single point with band energies, 2 runs (12 atoms, 160 k-points): 75 s (bands at 151 k-points) and 2.8 min (bands at 152 k-points) on 16 vCPUs (Intel Xeon).", "BoltzTraP2, band interpolation and Boltzmann transport, 3 runs (12 atoms, 7 bands): from 13 s (367 irreducible k-points) to 20 s (439 irreducible k-points) on 4 vCPUs (Intel Xeon), summing to 51 s.", "BoltzTraP2, band interpolation and search for valleys (12 atoms, 7 bands, 142 irreducible k-points): 4 s on 4 vCPUs (AMD EPYC).", "Together these used 2.0 vCPU-hours."]}}